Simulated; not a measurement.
{"series": "Exchange of hydroxide, oxide or water for C₅H₈O₂, to give Zr(IV) with 2 × acetylacetonate, at a net charge of q", "what_changes": "the net charge q, by protons", "about": "These values are gathered from the members' own records, and the series may have further members that aren't given here. A pair of members is compared in the methods that have both. The methods disagree on it if two put it in opposite orders, each by more than any stated margin, and it's otherwise too close to tell if one is within that margin. Signs are counted likewise. A percentage is null where the mean size is within the margin. Agreement between methods doesn't show that they're right.", "quantities": [{"quantity": "log₁₀ K of exchange, with 12 outer waters", "methods_and_checks": ["Single points in def2-TZVPD and SMD water, with any CCSD(T) in a local approximation (DLPNO) and near its basis limit, on B3LYP-D4's structures and vibrations of the lowest forms that a learned potential proposed, at 25 °C. Any CCSD(T) has ωB97M-V's outer waters. All methods share their arrangements, which scatter by about 6 kJ/mol a solute, so small differences between members may be chance. We found too few measured constants of this sort to check it. As a rough guide, this is the check of our binding constants. Against 553 binding constants that were measured, or follow from measured constants, ωB97M-V's values with 12 outer waters were 2.5 powers of ten off on average (50% of their mean size), with a mean error of +1.8."], "members": [{"member": "q = +2", "note": "[Zr(C₅H₇O₂)(OH)(H₂O)₄]²⁺ + C₅H₈O₂ ⇌ [Zr(C₅H₇O₂)₂(H₂O)₄]²⁺ + H₂O.", "ωB97M-V": 7.1, "PBE0-D3(BJ)": 6.7, "r²SCAN-D4": 8.8}, {"member": "q = 0", "note": "[Zr(C₅H₇O₂)(OH)₃(H₂O)] + C₅H₈O₂ ⇌ [Zr(C₅H₇O₂)₂(OH)₂] + 2 H₂O.", "ωB97M-V": 3.4, "PBE0-D3(BJ)": 5.4, "r²SCAN-D4": 5.6}], "agreement": {"margin": 0.5, "all methods": {"on_each_member's_sign": {"agree": 2, "disagree": 0}, "on_each_pair's_order": {"agree": 1, "disagree": 0}}, "PBE0-D3(BJ) against ωB97M-V": {"on_each_member's_sign": {"agree": 2, "disagree": 0}, "on_each_pair's_order": {"agree": 1, "disagree": 0}, "mean_difference": 0.8, "mean_absolute_difference_as_percent_of_the_mean_size": 22.9, "mean_absolute_difference_in_changes_between_members_as_percent_of_their_mean_size": 64.9}, "r²SCAN-D4 against ωB97M-V": {"on_each_member's_sign": {"agree": 2, "disagree": 0}, "on_each_pair's_order": {"agree": 1, "disagree": 0}, "mean_difference": 1.95, "mean_absolute_difference_as_percent_of_the_mean_size": 37.1, "mean_absolute_difference_in_changes_between_members_as_percent_of_their_mean_size": 13.5}}}, {"quantity": "log₁₀ K of exchange, with no outer waters", "methods_and_checks": ["Single points in def2-TZVPD and SMD water, with any CCSD(T) in a local approximation (DLPNO) and near its basis limit, on B3LYP-D4's structures and vibrations of the lowest forms that a learned potential proposed, at 25 °C. Each species' form was chosen by ωB97M-V, allowing for outer waters, and so needn't be its lowest without them, or in another method. We found too few measured constants of this sort to check it. As a rough guide, this is the check of our binding constants. Against 553 binding constants that were measured, or follow from measured constants, ωB97M-V's values with no outer waters were 9.3 powers of ten off on average (185% of their mean size), with a mean error of +9.3."], "members": [{"member": "q = +2", "note": "[Zr(C₅H₇O₂)(OH)(H₂O)₄]²⁺ + C₅H₈O₂ ⇌ [Zr(C₅H₇O₂)₂(H₂O)₄]²⁺ + H₂O.", "ωB97M-V": 5.6, "PBE0-D3(BJ)": 6.4, "r²SCAN-D4": 8.1, "LC-ωPBE-D3(BJ)": 3.9}, {"member": "q = 0", "note": "[Zr(C₅H₇O₂)(OH)₃(H₂O)] + C₅H₈O₂ ⇌ [Zr(C₅H₇O₂)₂(OH)₂] + 2 H₂O.", "ωB97M-V": 5.1, "PBE0-D3(BJ)": 6.9, "r²SCAN-D4": 7.5, "LC-ωPBE-D3(BJ)": 4.3}], "agreement": {"margin": 0.5, "all methods": {"on_each_member's_sign": {"agree": 2, "disagree": 0}, "on_each_pair's_order": {"agree": 0, "disagree": 0, "too_close_to_tell": 1}}, "PBE0-D3(BJ) against ωB97M-V": {"on_each_member's_sign": {"agree": 2, "disagree": 0}, "on_each_pair's_order": {"agree": 0, "disagree": 0, "too_close_to_tell": 1}, "mean_difference": 1.3, "mean_absolute_difference_as_percent_of_the_mean_size": 24.3, "mean_absolute_difference_in_changes_between_members_as_percent_of_their_mean_size": null}, "r²SCAN-D4 against ωB97M-V": {"on_each_member's_sign": {"agree": 2, "disagree": 0}, "on_each_pair's_order": {"agree": 0, "disagree": 0, "too_close_to_tell": 1}, "mean_difference": 2.45, "mean_absolute_difference_as_percent_of_the_mean_size": 45.8, "mean_absolute_difference_in_changes_between_members_as_percent_of_their_mean_size": null}, "LC-ωPBE-D3(BJ) against ωB97M-V": {"on_each_member's_sign": {"agree": 2, "disagree": 0}, "on_each_pair's_order": {"agree": 0, "disagree": 0, "too_close_to_tell": 1}, "mean_difference": -1.25, "mean_absolute_difference_as_percent_of_the_mean_size": 23.4, "mean_absolute_difference_in_changes_between_members_as_percent_of_their_mean_size": null}}}, {"quantity": "the product's shortest bond from the centre to that ligand, in Å", "methods_and_checks": ["B3LYP-D4 in C-PCM water, with no outer waters. Each species' form was chosen by ωB97M-V, allowing for outer waters, and so needn't be its lowest without them, or in another method."], "members": [{"member": "q = +2", "note": "In [Zr(C₅H₇O₂)₂(H₂O)₄]²⁺.", "B3LYP-D4": 2.122}, {"member": "q = 0", "note": "In [Zr(C₅H₇O₂)₂(OH)₂].", "B3LYP-D4": 2.133}]}]}